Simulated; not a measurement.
{"material": "amorphous Si₅₉Zn₂₃Y₁₁Na₇ oxide", "family": "silicate glasses and oxynitrides", "design": {"base": "Si", "second": "Zn", "second_percent": 23, "third": "Y", "third_percent": 11, "fourth": "Na", "fourth_percent": 7, "nitrogen": 0}, "nominal_atomic_percent": {"Na": 2.68, "O": 61.69, "Si": 22.61, "Y": 4.21, "Zn": 8.81}, "method": "The learned potential PET-MAD-S 1.6 cooled 6 melts of about 100 atoms (starting temperature 3800 to 4400 K) at 85 to 97 K/ps, with its pressure corrected to DFT's, to 45% of their starting temperature, and then to 300 K in a few ps. r²SCAN+rVV10 then relaxed each glass's atoms and volume at 0 K. Springs kept the hot anions from pairing. So fast a quench leaves more disorder than a real glass has, and the composition may really crystallise or unmix. VASP then calculated the cells in r²SCAN+rVV10 at one k-point, without spin. A cell counts as relaxed if no force is over 0.15 eV/Å. A learned potential proposes how the ions follow a strain or a field, and directions in which it slides are pinned. That can leave one cell's modulus a fifth too high. The moduli are Voigt's averages, an upper bound. Neighbours are counted within 1.32 times the cation's usual distance to its three nearest anions, and their means are over the cations. The mean bond length averages each kind of bond's median. The formation energy is from the elements' crystals and molecules, whose runs had their own cutoff and k-meshes, with no correction. The electrons' responses are plain r²SCAN's. The spectrum is of independent electrons on a finer mesh, with the empty bands raised by HSE06's shift. Tauc's line is fitted where α is 30,000 to 200,000 per cm, and no gap is given where it ends well below the cells' lowest transitions. The index is at 633 nm, from ε∞ in a finite field, with that spectrum's dispersion.", "check_against_measurements": {"summary": "Against measurements on dense films and bulk glasses of oxides and oxynitrides, this method's mean error, and its root-mean-square error in a change, were: density 1% low and 5% (45 cases); Young's modulus 18% low and 21% (29 cases); index 1% high and 3% (34 cases); dielectric constant κ 3% low and 37% (76 cases); Tauc gap 13% low and 23% (31 cases, and 1 with no value). Over amorphous materials of all sorts, they were 1% high and 2% for 50 bond lengths, and 1% high and 13% for 53 coordination numbers. No formation energy or thermal conductivity was compared.", "properties": {"density": {"bar": "met", "least_change_taken_as_resolved": "12%"}, "Young's modulus": {"bar": "missed, with an error in a change of 21% (23% among films), against a bar of 11% and 64% for predicting no change", "least_change_taken_as_resolved": "26%"}, "refractive index": {"bar": "missed, with an error in a change of 4.1% among films, against a bar of 3.5% and 19% for predicting no change", "least_change_taken_as_resolved": "7%"}, "dielectric constant κ": {"bar": "missed, with an error in a change of 37% (45% among films), against a bar of 15% and 90% for predicting no change", "least_change_taken_as_resolved": "57%"}, "Tauc gap": {"bar": "missed, with an error in a change of 23%, against a bar of 9% and 39% for predicting no change", "least_change_taken_as_resolved": "26%"}, "mean bond length": {"bar": "missed, with an error in a change of 2.7% among films, against a bar of 2% and 22% for predicting no change", "least_change_taken_as_resolved": "4%"}, "mean coordination number": {"bar": "missed, with an error in a change of 13% (15% among films), against a bar of 10% and 69% for predicting no change", "least_change_taken_as_resolved": "17%"}}}, "density_g_per_cm3": {"mean": 3.181, "standard_error": 0.044, "cells": 6}, "youngs_modulus_gpa": {"mean": 68.444, "standard_error": 1.901, "cells": 6}, "refractive_index": {"mean": 1.618, "standard_error": 0.01, "cells": 4}, "static_dielectric_constant": {"mean": 7.035, "standard_error": 0.273, "cells": 4}, "tauc_gap_ev": {"mean": 5.097, "standard_error": 0.218, "cells": 4}, "mean_coordination": {"mean": 4.377, "standard_error": 0.033, "cells": 6}, "mean_bond_length_angstrom": {"mean": 1.887, "standard_error": 0.009, "cells": 6}, "formation_energy_ev_per_atom": {"mean": -2.786, "standard_error": 0.01, "cells": 6}, "reuss_lower_bound_on_youngs_modulus_gpa": 62.311, "neighbours": {"Na": {"O": {"number": 5.375, "median_distance_angstrom": 2.481}}, "O": {"Na": {"number": 0.231, "median_distance_angstrom": 2.481}, "Si": {"number": 1.462, "median_distance_angstrom": 1.624}, "Y": {"number": 0.449, "median_distance_angstrom": 2.322}, "Zn": {"number": 0.575, "median_distance_angstrom": 1.975}}, "Si": {"O": {"number": 4.0, "median_distance_angstrom": 1.624}}, "Y": {"O": {"number": 6.423, "median_distance_angstrom": 2.322}}, "Zn": {"O": {"number": 4.038, "median_distance_angstrom": 1.975}}}, "spectrum": {"note": "Near and below the gap it includes the defect states that so fast a quench leaves.", "photon_energy_ev": [4.1, 4.6, 5.1, 5.6, 6.1, 6.6, 7.1, 7.6, 8.1], "epsilon_2": [0.0, 0.0, 0.02, 0.082, 0.182, 0.283, 0.418, 0.601, 0.874]}, "notes_on_the_results": {"remarks": ["HSE06's highest filled and lowest empty levels at Γ, which may be a defect's, lie 5.15, 4.92, 4.81, 4.99 eV apart in the cells. It puts the six levels on each side of the gap 1.28 eV further apart, on average, than r²SCAN does.", "Tauc's line is fitted to the cells' mean r²SCAN spectrum of independent electrons, raised by that much, where α is 30,000 to 200,000 cm⁻¹. α first reaches 10,000 cm⁻¹ at 5.50 eV and 100,000 cm⁻¹ at 7.30 eV.", "The cells' own indices are 1.619, 1.638, 1.591, 1.625, and those cells' mean density is 3.215 g/cm³."]}, "run_times": ["melt and quench on the learned potential PET-MAD-S 1.6 (with VASP's single points, to correct its pressure), 6 runs (99 to 104 atoms): 3,799 to 11,178 s each on 4 vCPUs (AMD EPYC, Intel Xeon).", "r²SCAN+rVV10 relaxation in VASP, 6 runs (99 to 104 atoms): 530 to 2,215 s each on 16 vCPUs (AMD EPYC, Intel Xeon).", "r²SCAN response to a field in VASP, 4 runs (99 to 101 atoms): 1,689 to 2,346 s each on 16 vCPUs (AMD EPYC, Intel Xeon).", "r²SCAN+rVV10 force constants in VASP, 4 runs (99 to 101 atoms): 1,335 to 1,769 s each on 16 vCPUs (AMD EPYC).", "r²SCAN+rVV10 elastic constants in VASP, 6 runs (99 to 104 atoms): 1,682 to 2,975 s each on 16 vCPUs (AMD EPYC, Intel Xeon).", "HSE06 levels in VASP, 4 runs (99 to 101 atoms): 178 to 464 s each on 16 vCPUs (AMD EPYC).", "r²SCAN optical spectrum in VASP, 4 runs (99 to 101 atoms): 483 to 1,091 s each on 16 vCPUs (AMD EPYC, Intel Xeon).", "r²SCAN response to a field in VASP (again, by damped steps, as the Born charges had missed their sum rule) (101 atoms): 1,576 s on 16 vCPUs (Intel Xeon)."]}